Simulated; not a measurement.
{"step": "CCHCHC* → CCHCC* + H*", "face": "Co(0001)", "about": "Part of a network of reactions for the thermal atomic layer deposition of Co on itself. The slab was cut from the crystal at rev-vdW-DF2's lattice (a = 2.478, c = 4.003 Å), and is 6.0 Å thick, with its lowest 50% of atoms held. It's a magnet in rev-vdW-DF2, with up to 1.7 μB on an atom, and the learned potentials that proposed its structures take no spin. In rev-vdW-DF2's tests of this slab with Cl, CO and an adatom, a finer k-mesh than the energies' moved an energy of adsorption by up to 0.02 eV (1.2%), a wider cell (where the site was the same) by 0.01 eV (0.7%), and more held layers by 0.02 eV (0.9%), where the percentages are of those energies' mean size. r²SCAN+rVV10 makes the clean slab a stronger magnet than rev-vdW-DF2 does (1.80 μB an atom against 1.67), and can stand apart on it: counted from CH₄ and H₂, it puts a C atom 0.67 eV higher, against at most 0.13 on the pure metals without spin.", "method": "Plane-wave PAW DFT in our DFT code. rev-vdW-DF2 made the structures and vibrations, from starts that learned potentials proposed, and r²SCAN+rVV10, optB88-vdW and RPBE are single points on those structures. optB88-vdW is close kin to rev-vdW-DF2, so their agreement shows little, and RPBE has no dispersion, so it binds large fragments too weakly. A star marks what is adsorbed. Each fragment is alone in its cell on a clean face, where a film that grows is crowded and rough. Energies are electronic, with no zero-point energy unless they say so. The slab is Co64, with its lowest 32 atoms held, in a cell of 0.85 nm² by 22.5 Å, with a dipole correction. Its k-mesh is 2×2 shifted for structures and 3×3 shifted for energies, which are extrapolated from a Gaussian smearing of 0.2 eV. Each energy had a search for lower electronic states. rev-vdW-DF2's also tested for a magnet, and the other methods have spin only where it found one. Wavenumbers are with the slab held still, so by the reduced mass the stretch of a bond to one of its atoms is too low, by up to about half where that atom is much the lighter. Reactants and products are each at their lowest found, and apart, from runs that aren't among those timed here. Atoms count as bonded within 1.22 times the sum of their covalent radii plus 0.1 Å, and hollows of different stacking aren't told apart.", "search": "The learned potential PET-MAD began 18 scans and 40 guesses with the bonds half made, and refined the lowest, which it also tried at 24 other places. Another learned potential climbed from 32 copies of the lowest tops. DFT tried 2 of the lowest paths, and a lower one may exist. Moves between sites and conformers are taken to be faster than the step. One calculator jumped between all these structures, which is the likely cause of any warning on its trajectory's energy.", "known_errors": ["Against 15 barriers of small molecules on Ru, Rh, Ir and NiAl, derived from measurements (three are those of functionals that match molecular beams, one of them RPBE), the mean absolute error was 0.41 eV (46% of the mean size) in rev-vdW-DF2, 0.50 (55%) in r²SCAN+rVV10, 0.35 (39%) in optB88-vdW and 0.16 (18%) in RPBE. On average rev-vdW-DF2 put the 7 from the gas 0.56 eV (77%) too low, the 5 splittings on the surface 0.29 eV (31%) too low and the 3 recombinations 0.28 eV (22%) too high. In rev-vdW-DF2, 29 differences between them of over 0.2 eV (0.87 on average) were 58% off, and 86% had the right sign. So rev-vdW-DF2 missed our pass mark (0.2 eV and 25%, with differences under 50% off and 85% right in sign). RPBE met it. Trends between faces are barely tested. No measured case had a halogen, a precursor or a large ligand, or was on Mo or a silicide.", "A random 162 steps were searched again on PET-MAD alone, about three times as hard and from another seed. In rev-vdW-DF2 its top was over 0.1 eV lower (about 14% of a typical barrier) in 24, and that much higher in 11. Only 10 of the lower ones were converged saddles that lead to the products, and those were at most 0.5 eV lower.", "As a test of the program alone, VASP made r²SCAN+rVV10 single points on the same structures for 1099 steps of smaller fragments without spin. Its barriers differed from our DFT code's by a mean 0.004 eV (0.6% of their mean size), and by at most 0.03."], "outcome": "The top is a saddle that was converged on DFT's forces, with a negative curvature along its mode. DFT relaxations from its two sides gave the structures before and after it. Those could stop at 0.05 eV/Å, so either may be a shelf and no true minimum.", "top_above_the_reactants_eV": {"rev-vdW-DF2": 1.34, "r²SCAN+rVV10": 1.19, "optB88-vdW": 1.43, "RPBE": 1.43, "range": "0.24 eV, 18% of their mean size (0.24 eV without RPBE)"}, "reaction_energy_eV": {"rev-vdW-DF2": 0.38, "r²SCAN+rVV10": 0.0, "optB88-vdW": 0.45, "RPBE": 0.44, "range": "0.45 eV, 142% of their mean size (0.45 eV without RPBE)", "signs": "too near zero to tell"}, "rates": {"about": "By transition-state theory, at kT/h over the highest in free energy of the top and the two sides, with no tunnelling, diffusion or count of equivalent paths. Where two fragments meet, a constant is per site, and is to be multiplied by both coverages. The adsorbate's atoms vibrate harmonically on a rigid slab, with imaginary modes and those under 50 cm⁻¹ raised to that, which understates the entropy of what is loosely bound.", "°C": [200, 300, 400], "forward": {"rev-vdW-DF2_zero_point_change_to_the_top_eV": -0.16, "rev-vdW-DF2_prefactor_over_the_top_at_300_°C_per_s": "8.1e+12", "log10_rate_constant_per_s": {"rev-vdW-DF2": [0.2, 2.5, 4.1], "r²SCAN+rVV10": [1.8, 3.8, 5.2], "optB88-vdW": [-0.7, 1.8, 3.5], "RPBE": [-0.7, 1.7, 3.4], "range": [2.5, 2.1, 1.8], "range_without_RPBE": [2.5, 2.0, 1.7]}}, "backward": {"rev-vdW-DF2_zero_point_change_to_the_top_eV": -0.01, "rev-vdW-DF2_prefactor_over_the_top_at_300_°C_per_s": "6.8e+12", "log10_rate_constant_per_s": {"rev-vdW-DF2": [2.7, 4.5, 5.8], "r²SCAN+rVV10": [0.2, 2.5, 4.0], "optB88-vdW": [2.5, 4.3, 5.6], "RPBE": [2.4, 4.2, 5.5], "range": [2.5, 2.0, 1.8], "range_without_RPBE": [2.5, 2.0, 1.8]}}}, "in_rev-vdW-DF2": {"apart": {"CCHCHC*": "C to 3 Co (×2); C to 1 Co (×2)", "CCHCC*": "C to 3 Co (×3); C to 1 Co", "H*": "H to 3 Co"}, "along_the_path": {"before": {"eV_against_the_top_on_the_structures_mesh": -0.81, "parting_C2–H3_Å": 1.1, "bonded": "C to 3 Co (×2); C to 1 Co (×2)"}, "top": {"eV_against_the_top_on_the_structures_mesh": 0.0, "parting_C2–H3_Å": 1.4, "bonded": "C to 3 Co (×2); C to 2 Co; H to 1 Co; C to 1 Co"}, "after": {"eV_against_the_top_on_the_structures_mesh": -0.81, "parting_C2–H3_Å": 2.52, "bonded": "C to 3 Co (×3); H to 3 Co; C to 1 Co"}}, "at_the_top": {"bonds_to_the_slab_Å": {"C1–Co(s)": [1.87, 1.9, 2.01], "C2–Co(s)": [1.92, 2.29], "H3–Co(s)": [1.6], "C4–Co(s)": [2.07], "C6–Co(s)": [1.86, 1.9, 1.95]}, "own_bonds_Å": {"C1–C2": 1.39, "C2–H3": 1.4, "C2–C4": 1.44, "C4–H5": 1.09, "C4–C6": 1.43}, "bader_charge_e": -1.21, "bader_charges_e": {"C1": -0.45, "C2": -0.26, "H3": -0.01, "C4": -0.05, "H5": 0.09, "C6": -0.51}, "work_function_eV": {"clean": 5.21, "with_it": 4.91}, "d_band_centre_of_the_bonded_atoms_when_clean_eV": -1.39, "moment_of_the_cell_μB": {"clean": 106.89, "with_it": 103.15}, "largest_move_of_a_slab_atom_Å": 0.15, "wavenumbers_cm-1": "798i 227 255 335 398 443 467 500 515 634 776 788 950 1113 1236 1365 1631 3064", "structure_Å": "C1 0.00 0.00 1.26; C2 1.34 0.02 1.63; H3 1.94 -1.22 1.38; C4 2.47 0.81 2.07; H5 2.40 1.55 2.87; C6 3.65 0.53 1.30; Co(s) -1.28 -0.84 0.14; Co(s) 1.21 -0.96 -0.02; Co(s) -0.10 1.38 0.00; Co(s) 2.37 1.32 0.06; Co(s) 3.75 -0.88 0.04; Co(s) 4.90 1.27 0.14"}}, "doubts": ["Some of these results are doubtful; see the notes after them."], "notes_on_the_results": {"doubts": ["CCHCHC* changes the cell's moment by -4.0 μB in rev-vdW-DF2, but by -1.8 in r²SCAN+rVV10, so their magnetic states may differ.", "CCHCC* changes the cell's moment by -3.0 μB in rev-vdW-DF2, but by -1.0 in r²SCAN+rVV10, so their magnetic states may differ.", "The top changes the cell's moment by -3.7 μB in rev-vdW-DF2, but by -1.4 in r²SCAN+rVV10, so their magnetic states may differ."]}, "run_times": ["a search for a fragment's poses with the learned potential PET-MAD (70 atoms): 604 s on 16 vCPUs (Intel Xeon).", "a search for a step's saddles with the learned potential PET-MAD (70 atoms): 387 s on 16 vCPUs (AMD EPYC).", "rev-vdW-DF2 search for a saddle and its ends in our DFT code, with the learned potential PET-MAD choosing the steps (70 atoms): 2,321 s on 16 vCPUs (Intel Xeon).", "rev-vdW-DF2 relaxation of a slab in our DFT code (64 atoms): 82 s on 16 vCPUs (Intel Xeon).", "rev-vdW-DF2 single point on a slab in our DFT code, with a search for lower electronic states, 3 runs (64 to 70 atoms): 138 to 294 s each on 16 vCPUs (AMD EPYC, Intel Xeon).", "r²SCAN+rVV10 single point on a slab in our DFT code, with a search for lower electronic states, 2 runs (64 to 70 atoms): 241 to 271 s each on 16 vCPUs (AMD EPYC).", "optB88-vdW single point on a slab in our DFT code, with a search for lower electronic states, 2 runs (64 to 70 atoms): 259 to 277 s each on 16 vCPUs (Intel Xeon).", "RPBE single point on a slab in our DFT code, with a search for lower electronic states, 2 runs (64 to 70 atoms): 124 to 555 s each on 16 vCPUs (AMD EPYC, Intel Xeon).", "searches for saddles and their ends with a learned potential, and not DFT (70 atoms): 14 s on one shared H100.", "rev-vdW-DF2 force constants of an adsorbate by finite differences in our DFT code (70 atoms): 1,301 s on 16 vCPUs (Intel Xeon)."]}